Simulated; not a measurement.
{"formula": "Cs5U2F12", "space_group": "C2/m", "property": "magnetic ground state among collinear orders", "method": {"name": "r²SCAN+U (U = 1 eV on uranium)", "program": "dft", "known_error": "On oxides and halides of Ce and uranium we have tested it on only two measured magnets, which are too few to give its error."}, "notes": ["The moments are spins alone, and a site's is that within a sphere whose radius is about 0.4 of its atom's shortest bond.", "The values with spin–orbit coupling rest on a further run, with no atom moved and the spins started along c. All the others leave it out. A small change in an actinide's spin doesn't show that the coupling matters little.", "The polarisation is averaged over about 0.1 eV.", "The moments on uranium are the spins alone, without the orbital moment, which opposes the spin and is usually as large or larger. The real moments on uranium, and their order, may be quite different, or they may vanish."], "caution": "Some of these results are doubtful; see the notes after them.", "structure": {"cell": {"a": 14.262, "b": 8.27, "c": 8.012, "beta": 116.35}, "sites": [["Cs", "2a", 0, 0, 0], ["Cs", "4i", 0.2445, 0, 0.4577], ["Cs", "4i", 0.3543, 0, 0.9716], ["U", "4h", 0, 0.2493, 0.5], ["F", "4i", 0.0176, 0, 0.3595], ["F", "4i", 0.4122, 0, 0.3585], ["F", "8j", 0.0581, 0.3014, 0.2749], ["F", "8j", 0.1728, 0.2003, 0.6943]], "relaxed_in": "r²SCAN+U (U = 1 eV on uranium)", "starting_structure": "a calculated one from the Alexandria database"}, "values": {"magnetic_order": "ferromagnetic", "kind_of_order_is_decided_in_this_method": false, "net_moment_μB_per_formula_unit": 5.0, "magnetisation_T": 0.14, "site_moments_μB": {"U": 2.1}, "spin_polarisation_at_fermi_level_percent": 100, "whole_band_gap_of_the_insulating_spin_eV": 6.43, "with_spin_orbit": {"sizes_of_spin_moments_μB": {"U": 1.99}, "net_spin_moment_μB_per_formula_unit": 4.77}, "without_it_on_the_same_k_points": {"sizes_of_spin_moments_μB": {"U": 2.1}, "net_spin_moment_μB_per_formula_unit": 5.0}, "list_of_orders": [{"order": "spins opposed in all of the U–U pairs at 4.12 Å, all at 4.15 Å and all at 8.01 Å", "energy_meV_per_magnetic_atom": -0.5}, {"order": "spins opposed in none of the U–U pairs at 4.12 Å, none at 4.15 Å and all at 8.01 Å", "energy_meV_per_magnetic_atom": -0.4}, {"order": "spins opposed in all of the U–U pairs at 4.12 Å, none at 4.15 Å and all at 8.01 Å", "energy_meV_per_magnetic_atom": -0.3}, {"order": "spins opposed in all of the U–U pairs at 4.12 Å, none at 4.15 Å and none at 8.01 Å", "energy_meV_per_magnetic_atom": -0.3}, {"order": "parallel spins", "energy_meV_per_magnetic_atom": 0}]}, "ground_state": {"method": "r²SCAN+U", "program": "dft", "energy_above_hull_meV_per_atom": 19}, "notes_on_the_results": {"notes": ["By their coarse meshes of k-points, the list's energies can be several meV off.", "The crystal's relaxation moved far from the starting structure.", "The magnetic order is undecided, since the lowest states are too close to rank with confidence. One of them has opposed spins and no net moment, and the values are for another.", "This is the lowest state found from 18 collinear starts. The list's distances and energies, per U, are from rougher runs with fewer k-points, on the structure relaxed from parallel spins. With the full k-points, and relaxed only where that promised a gain, the best other state (spins opposed in none of the pairs at 4.12 Å, none at 4.15 Å and all at 8.01 Å) lies within 0.1 meV per U of it. The list leaves out further states, from −0.2 up.", "The electrons with a U may settle in several states, and this is the lowest that a search found in this cell.", "It is a half-metal, with its gap in the minority spin.", "The crystal comes out as a metal with its U, which suits insulators: a U favours moments, and an order of charges or orbitals that would open a gap can be missed."]}}